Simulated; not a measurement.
{"formula": "Ta2AlC", "space_group": "P6_3/mmc", "property": "relaxed structure and ground state", "method": {"name": "r²SCAN+rVV10", "program": "dft", "spin_orbit_shift_from": {"band gap": "r²SCAN+rVV10+SOC", "formation energy": "r²SCAN+rVV10+SOC"}, "in_general": "The crystal is relaxed with density functional theory in a plane-wave PAW code, using r²SCAN+rVV10, with spin. That is r²SCAN, a meta-GGA functional, with the nonlocal rVV10 term for dispersion forces. DFT starts from a learned potential's guess (PET-MAD or PET-OMat) where that lies near the starting structure, and from the starting structure too where the guess goes far. A few collinear magnetic orders are tried wherever a moment survives, and the relaxation keeps the starting symmetry unless such an order lowers it. All this is at 0 K, for perfectly ordered crystals, without zero-point energy, spin–orbit coupling or a Hubbard U."}, "structure": {"cell": {"a": 3.068, "c": 13.911}, "sites": [["Ta", "4f", "1/3", "2/3", 0.5905], ["Al", "2c", "1/3", "2/3", 0.25], ["C", "2a", 0, 0, 0]], "relaxed_in": "r²SCAN+rVV10", "starting_structure": "a calculated one from the Materials Project", "before_relaxation": {"space_group": "P6_3/mmc", "cell": {"a": 3.08, "c": 13.933}, "sites": [["Ta", "4f", "1/3", "2/3", 0.5899], ["Al", "2c", "1/3", "2/3", 0.25], ["C", "2a", 0, 0, 0]]}}, "values": {"volume_Å3_per_atom": 14.17, "density_g_per_cm3": 11.74, "formation_energy_eV_per_atom": -0.602, "cohesive_energy_eV_per_atom": 7.63, "band_gap_eV": 0.0, "formation_energy_with_spin_orbit_eV_per_atom": -0.605, "band_gap_with_spin_orbit_eV": 0.0, "magnetic_order": "none"}, "notes_on_the_results": {"notes": ["Relaxed Ta₂AlC: space group P6_3/mmc, 8 atoms in the primitive cell, 14.17 Å³ per atom, 11.74 g/cm³", "Neighbours: Ta has 3 C at 2.17 Å, 3 Al at 2.84 Å and 9 Ta (6 at 3.07 and 3 at 3.08 Å). Al has 6 Ta at 2.84 Å and 6 Al at 3.07 Å [anticuboctahedron]. C has 6 Ta at 2.17 Å [CTa₆ octahedron].", "Formation energy: −0.602 eV per atom, from bcc Ta (space group Im-3m), fcc Al (space group Fm-3m) and graphite (space group P6_3/mmc).", "Magnetism: no moments. No lower state came from starting with parallel spins.", "Band gap (r²SCAN+rVV10): none, so it is a metal. The density of states at the Fermi level, averaged over about 0.1 eV, is 0.31 per eV per atom.", "In r²SCAN+rVV10 it is a metal with spin–orbit coupling and without it. The coupling raises the density of states at the Fermi level by 0.04 per eV per atom, to 0.35.", "In r²SCAN+rVV10 the coupling lowers the formation energy by 0.003 eV per atom, to −0.605."]}, "run_times": {"this_calculation": ["r²SCAN+rVV10 single point, 5 runs (8 atoms): from 4 s (432 k-points, light settings) to 15 s (432 k-points, spin-polarised, light settings) on 4 vCPUs (AMD EPYC), summing to 36 s.", "r²SCAN+rVV10 relaxation, 2 runs (8 atoms): 5 s (1,024 k-points, 4 steps) and 6 s (432 k-points, 6 steps) on 16 vCPUs (AMD EPYC).", "r²SCAN+rVV10 single point with band energies (8 atoms, 507 k-points, bands at 164 k-points): 6 s on 16 vCPUs (Intel Xeon).", "r²SCAN+rVV10 single point with density of states (8 atoms, 300 k-points, 2,400-point k-mesh for the density of states): 5 s on 16 vCPUs (AMD EPYC).", "r²SCAN+rVV10+SOC single point with density of states (8 atoms, 300 k-points, 2,400-point k-mesh for the density of states): 12 s on 16 vCPUs (AMD EPYC).", "Together these used 11 vCPU-minutes."]}}